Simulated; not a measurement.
{"formula": "K2WO4", "space_group": "C2/m", "property": "relaxed structure and ground state", "method": {"name": "r²SCAN0", "program": "dft", "in_general": "The crystal is relaxed with density functional theory in a plane-wave PAW code, using r²SCAN0, a hybrid of r²SCAN with a quarter of exact exchange, with spin. DFT starts from a learned potential's guess (PET-MAD or PET-OMat) where that lies near the starting structure, and from the starting structure too where the guess goes far. A few collinear magnetic orders are tried wherever a moment survives, and the relaxation keeps the starting symmetry unless such an order lowers it. All this is at 0 K, for perfectly ordered crystals, without zero-point energy, spin–orbit coupling, a Hubbard U or long-range dispersion forces. Here r²SCAN relaxes each crystal first and searches its magnetic orders. r²SCAN0 then relaxes it again on a coarser k-mesh, and its energy is corrected to the usual mesh by the change that r²SCAN shows between the two. In HSE06, where we tested it, that leaves an error of about 2 meV per atom in an insulator, and up to 20 in a metal. Where both functionals give a crystal no moments and a gap of over 0.15 eV, and r²SCAN shows that the coarser mesh displaces its structure, that is corrected in the same way."}, "structure": {"cell": {"a": 12.343, "b": 6.082, "c": 7.511, "beta": 115.9}, "sites": [["K", "4i", 0.0075, 0, 0.2325], ["K", "4i", 0.3451, 0, 0.2531], ["W", "4i", 0.3243, 0, 0.7733], ["O", "4i", 0.1681, 0, 0.6149], ["O", "4i", 0.4122, 0, 0.64], ["O", "8j", 0.1428, 0.2632, 0.0762]], "relaxed_in": "r²SCAN0", "starting_structure": "a measured one from the Crystallography Open Database", "before_relaxation": {"space_group": "C2/m", "cell": {"a": 12.39, "b": 6.105, "c": 7.56, "beta": 115.96}, "sites": [["K", "4i", 0.01, 0, 0.235], ["K", "4i", 0.346, 0, 0.259], ["W", "4i", 0.3245, 0, 0.7725], ["O", "4i", 0.164, 0, 0.623], ["O", "4i", 0.416, 0, 0.649], ["O", "8j", 0.141, 0.261, 0.074]]}}, "values": {"volume_Å3_per_atom": 18.12, "density_g_per_cm3": 4.27, "formation_energy_eV_per_atom": -2.309, "band_gap_eV": 7.33, "least_direct_gap_eV": 7.53, "magnetic_order": "none"}, "measured": ["Measured at an unlisted temperature: a = 12.390 Å, b = 6.105 Å, c = 7.560 Å and β = 115.96° (Koster et al., Acta Crystallographica B 25, 1704, 1969; COD 2107025). The relaxed volume is 1.4% smaller. In the measured cell, the relaxed fractional coordinates put every atom within 0.10 Å of its measured place."], "notes_on_the_results": {"notes": ["Relaxed K₂WO₄: space group C2/m, 14 atoms in the primitive cell, 18.12 Å³ per atom, 4.27 g/cm³", "Neighbours: K1 has 8 O at 2.68 to 3.21 Å. K2 has 8 O at 2.65 to 3.22 Å. W has 4 O at 1.77 Å [WO₄ tetrahedron]. O1 has 1 W at 1.77 Å and 4 K (1 at 2.68, 1 at 2.86 and 2 at 3.22 Å). O2 has 1 W at 1.77 Å and 4 K (1 at 2.65, 1 at 2.74 and 2 at 3.21 Å). O3 has 1 W at 1.77 Å and 4 K at 2.76 to 2.92 Å. The shortest K–K distance is 3.42 Å and K–W 3.50 Å.", "Formation energy: −2.309 eV per atom, from bcc K (space group Im-3m), bcc W (space group Im-3m) and O₂ molecules.", "Magnetism: no moments.", "r²SCAN had relaxed the crystal to 18.26 Å³ per atom.", "Band gap (r²SCAN0): 7.33 eV, indirect, from the zone-boundary point k = (1, 0, −0.5) to Γ. The least direct gap is 7.53 eV, at Γ. On this structure r²SCAN's gap is 5.30 eV, and its least direct gap is 5.48 eV. Here k is in the reciprocal axes of the conventional cell."]}, "run_times": {"this_calculation": ["r²SCAN single point, 2 runs (14 atoms): 5 s (16 k-points) and 11 s (36 k-points, spin-polarised) on 4 vCPUs (AMD EPYC).", "r²SCAN single point, 2 runs (14 atoms, 180 k-points): 5 to 9 s each on 16 vCPUs (AMD EPYC).", "r²SCAN relaxation (14 atoms, 36 k-points, 4 steps): 11 s on 4 vCPUs (AMD EPYC).", "r²SCAN0 relaxation (14 atoms, 16 k-points, 5 steps): 20 s on 16 vCPUs (AMD EPYC).", "r²SCAN single point with band energies (14 atoms, 36 k-points, bands at 91 k-points): 5 s on 16 vCPUs (AMD EPYC).", "r²SCAN single point with band energies, 2 runs (14 atoms, 36 k-points): 5 s (bands at 10 k-points) and 8 s (bands at 20 k-points) on 4 vCPUs (AMD EPYC).", "r²SCAN0 single point with band energies (14 atoms, 3×3×3 k-mesh, bands at 5 k-points): 12 s on 16 vCPUs (AMD EPYC).", "Together these used 16 vCPU-minutes."]}}